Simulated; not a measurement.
{"material": "amorphous Si₃₆N₂₃H₂₁C₂₀ at 2.176 g/cm³", "family": "covalent amorphous films", "design": {"base": "Si", "second": "N", "second_percent": 23, "third": "C", "third_percent": 20, "fourth": "H", "fourth_percent": 21, "packing": 83}, "nominal_atomic_percent": {"C": 20.0, "H": 21.0, "N": 23.0, "Si": 36.0}, "method": "One cell of this glass, which learned potentials quenched from the melt and DFT then relaxed. One cell's values scatter about the glass's. Springs hindered gas molecules from forming while it was hot, and where there is Si they also hinder any O from bonding to C or H. The density is an input. So fast a quench leaves far more dangling bonds than a real film has, and the composition may really crystallise or unmix. VASP then calculated the cells in r²SCAN+rVV10 at one k-point, without spin. A cell counts as relaxed if no force is over 0.15 eV/Å. A learned potential proposes how the ions follow a strain or a field, and directions in which it slides are pinned. That can leave one cell's modulus a fifth too high. The moduli are Voigt's averages, an upper bound. Neighbours are counted within 0.4 Å of the sum of their covalent radii but not across four-membered rings, and their means are over the atoms other than hydrogen. The mean bond length averages each kind of bond's median, and leaves out bonds to hydrogen. The formation energy is from the elements' crystals and molecules, whose runs had their own cutoff and k-meshes, with no correction. The electrons' responses are plain r²SCAN's. The spectrum is of independent electrons on a finer mesh, with the empty bands raised by HSE06's shift. The index is at 633 nm, from ε∞ in a finite field, with that spectrum's dispersion. A defect's absorption can pull a cell's index below √ε∞.", "check_against_measurements": {"summary": "Against measurements on deposited films, at their measured densities, this method's mean error, and its root-mean-square error in a change, were: Young's modulus 15% high and 31% (9 cases, and 4 with no value); index 31% high and 76% (10 cases, and 7 with no value); dielectric constant κ 4% low and 23% (13 cases, and 1 with no value). Over amorphous materials of all sorts, they were 1% high and 2% for 50 bond lengths, and 1% high and 13% for 53 coordination numbers. The index did no better than predicting no change. No formation energy or thermal conductivity was compared.", "properties": {"Young's modulus": {"bar": "missed, with an error in a change of 31%, against a bar of 22% and 143% for predicting no change", "least_change_taken_as_resolved": "37%"}, "dielectric constant κ": {"bar": "missed, with an error in a change of 23%, against a bar of 15% and 40% for predicting no change", "least_change_taken_as_resolved": "27%"}, "mean bond length": {"bar": "missed, with an error in a change of 2.7% among films, against a bar of 2% and 22% for predicting no change", "least_change_taken_as_resolved": "4%"}, "mean coordination number": {"bar": "missed, with an error in a change of 13% (15% among films), against a bar of 10% and 69% for predicting no change", "least_change_taken_as_resolved": "17%"}}, "failed": {"refractive index": "an error in a change of 76%, against a bar of 3.5% and 18% for predicting no change"}}, "atoms_in_the_cell": {"C": 23, "H": 24, "N": 28, "Si": 42}, "density_g_per_cm3": 2.176, "youngs_modulus_gpa": 134.499, "mean_coordination": 3.667, "mean_bond_length_angstrom": 1.83, "formation_energy_ev_per_atom": -0.349, "pressure_gpa": -3.117, "static_dielectric_constant": 6.926, "refractive_index": 2.075, "bulk_modulus_gpa": 75.23, "shear_modulus_gpa": 55.947, "electronic_dielectric_constant": 4.104, "hse06_gap_between_levels_at_gamma_ev": 1.54, "failures": [], "structure_from_the_learned_potential": {"cubic_cell_side_angstrom": 11.263, "positions_angstrom": {"C": [[7.662, 5.58, 4.478], [2.401, 1.853, 2.447], [2.447, 3.651, 11.039], [4.897, 9.539, 9.304], [10.037, 9.435, 8.128], [11.115, 11.071, 1.661], [8.498, 2.104, 8.167], [0.324, 0.153, 10.178], [8.649, 10.662, 4.437], [4.546, 10.614, 2.297], [2.187, 0.843, 5.525], [6.046, 0.777, 8.702], [6.696, 8.41, 4.468], [5.707, 1.78, 7.46], [5.508, 5.106, 11.261], [0.657, 4.717, 2.43], [10.996, 1.318, 4.189], [8.87, 0.091, 10.53], [6.561, 4.47, 7.169], [3.945, 0.969, 11.059], [11.017, 2.448, 0.841], [7.419, 2.587, 4.932], [2.431, 1.604, 8.484]], "H": [[7.35, 7.335, 9.078], [2.528, 3.223, 4.609], [5.786, 6.157, 11.142], [10.019, 1.813, 4.127], [5.528, 6.702, 6.081], [2.493, 2.488, 7.832], [4.208, 10.005, 6.2], [1.421, 9.113, 0.175], [1.825, 11.163, 5.073], [4.317, 9.573, 2.037], [3.91, 9.228, 8.96], [3.471, 5.895, 9.538], [5.748, 8.271, 3.967], [5.316, 8.745, 9.92], [2.148, 9.155, 7.576], [0.573, 5.495, 1.643], [7.142, 5.617, 3.507], [11.225, 4.918, 10.855], [5.761, 6.112, 2.395], [4.076, 6.93, 3.759], [7.917, 8.806, 10.47], [0.949, 8.184, 2.958], [4.413, 10.683, 3.377], [9.054, 1.256, 7.745]], "N": [[9.105, 7.843, 5.933], [7.219, 9.604, 7.128], [7.948, 7.098, 8.293], [11.078, 2.928, 9.272], [10.506, 10.23, 2.631], [0.601, 3.494, 6.114], [6.052, 3.449, 2.381], [7.152, 1.036, 2.452], [3.452, 3.981, 7.018], [0.829, 7.604, 3.774], [5.06, 4.634, 4.613], [9.55, 4.75, 7.454], [1.725, 10.074, 7.544], [8.108, 4.473, 9.535], [7.262, 2.497, 11.17], [4.724, 3.438, 9.448], [6.299, 10.82, 0.05], [4.389, 10.804, 6.817], [7.715, 9.712, 1.714], [9.371, 7.937, 3.467], [11.251, 0.778, 7.203], [2.309, 5.406, 4.81], [10.908, 6.033, 5.179], [4.646, 1.913, 4.603], [6.29, 11.243, 5.04], [8.817, 3.48, 2.549], [3.595, 4.771, 2.317], [11.173, 9.642, 5.39]], "Si": [[2.346, 3.712, 1.739], [10.146, 10.445, 9.512], [1.275, 10.584, 0.422], [9.507, 3.519, 8.688], [6.69, 3.928, 10.386], [0.565, 1.393, 2.433], [5.758, 3.147, 4.091], [0.876, 5.935, 3.99], [5.092, 11.23, 10.184], [6.182, 5.459, 5.646], [8.61, 8.475, 7.418], [3.761, 5.506, 3.915], [8.603, 3.964, 4.352], [0.594, 1.373, 8.777], [7.23, 2.713, 6.865], [4.911, 3.529, 7.697], [10.394, 4.586, 5.906], [5.896, 10.301, 7.95], [3.241, 0.443, 1.328], [3.893, 4.73, 10.332], [3.348, 2.22, 10.03], [7.36, 2.557, 1.689], [2.703, 0.189, 7.23], [5.266, 4.86, 1.799], [7.813, 10.033, 0.024], [0.046, 10.184, 7.023], [2.236, 4.15, 5.956], [7.244, 9.838, 5.359], [7.99, 5.4, 8.035], [7.644, 1.303, 9.702], [10.417, 3.631, 2.024], [6.346, 10.896, 1.771], [8.125, 7.369, 4.566], [5.212, 0.896, 5.913], [0.556, 3.565, 10.73], [10.378, 0.782, 0.224], [10.449, 10.763, 4.308], [10.603, 7.863, 4.8], [7.528, 0.826, 4.17], [3.005, 1.843, 4.227], [8.924, 9.493, 2.907], [0.544, 1.735, 5.822]]}}, "structure_relaxed_by_dft": {"cubic_cell_side_angstrom": 11.263, "positions_angstrom": {"C": [[7.657, 5.589, 4.491], [2.4, 1.836, 2.444], [2.445, 3.67, 11.041], [4.883, 9.529, 9.316], [10.052, 9.431, 8.13], [11.123, 11.057, 1.632], [8.484, 2.084, 8.164], [0.335, 0.16, 10.186], [8.653, 10.656, 4.432], [4.554, 10.608, 2.303], [2.192, 0.868, 5.539], [6.03, 0.781, 8.706], [6.703, 8.448, 4.381], [5.689, 1.788, 7.46], [5.508, 5.132, 11.246], [0.679, 4.694, 2.44], [10.992, 1.329, 4.165], [8.874, 0.099, 10.505], [6.549, 4.466, 7.168], [3.982, 1.018, 11.098], [11.0, 2.461, 0.839], [7.433, 2.596, 4.922], [2.442, 1.628, 8.5]], "H": [[7.256, 7.344, 8.997], [2.525, 3.224, 4.591], [5.815, 6.184, 11.189], [10.0, 1.786, 4.085], [5.526, 6.704, 6.095], [2.503, 2.509, 7.836], [4.195, 10.004, 6.207], [1.375, 9.078, 0.181], [1.84, 11.182, 5.093], [4.348, 9.556, 2.047], [3.912, 9.207, 8.939], [3.45, 5.928, 9.518], [5.661, 8.16, 4.312], [5.292, 8.738, 9.948], [2.149, 9.186, 7.696], [0.583, 5.469, 1.647], [7.129, 5.644, 3.525], [11.211, 4.956, 10.843], [5.76, 6.11, 2.406], [4.09, 6.934, 3.744], [7.944, 8.794, 10.413], [0.978, 8.205, 2.979], [4.447, 10.669, 3.39], [9.051, 1.247, 7.73]], "N": [[9.135, 7.826, 5.937], [7.219, 9.589, 7.121], [7.934, 7.096, 8.278], [11.073, 2.931, 9.284], [10.517, 10.205, 2.628], [0.601, 3.498, 6.099], [6.064, 3.446, 2.374], [7.163, 1.032, 2.444], [3.44, 3.969, 7.02], [0.82, 7.596, 3.768], [5.066, 4.626, 4.61], [9.536, 4.737, 7.44], [1.736, 10.099, 7.548], [8.08, 4.449, 9.51], [7.256, 2.495, 11.158], [4.736, 3.453, 9.459], [6.298, 10.806, 0.03], [4.399, 10.801, 6.825], [7.742, 9.73, 1.672], [9.367, 7.937, 3.48], [11.244, 0.792, 7.2], [2.326, 5.411, 4.814], [10.936, 6.028, 5.195], [4.652, 1.912, 4.592], [6.305, 0.001, 5.054], [8.82, 3.49, 2.556], [3.605, 4.756, 2.322], [11.178, 9.645, 5.388]], "Si": [[2.354, 3.694, 1.751], [10.148, 10.484, 9.489], [1.283, 10.555, 0.415], [9.491, 3.506, 8.69], [6.653, 3.918, 10.37], [0.564, 1.379, 2.419], [5.769, 3.138, 4.081], [0.887, 5.931, 3.99], [5.064, 11.236, 10.191], [6.177, 5.456, 5.651], [8.619, 8.472, 7.409], [3.774, 5.508, 3.914], [8.597, 3.978, 4.344], [0.602, 1.382, 8.774], [7.232, 2.709, 6.856], [4.908, 3.534, 7.7], [10.397, 4.587, 5.906], [5.912, 10.292, 7.963], [3.247, 0.413, 1.325], [3.884, 4.764, 10.325], [3.362, 2.234, 10.049], [7.363, 2.549, 1.678], [2.719, 0.217, 7.251], [5.271, 4.856, 1.793], [7.81, 10.016, 11.248], [0.058, 10.181, 7.022], [2.231, 4.161, 5.957], [7.231, 9.83, 5.342], [7.979, 5.4, 8.029], [7.624, 1.297, 9.704], [10.415, 3.651, 2.028], [6.355, 10.875, 1.761], [8.108, 7.386, 4.565], [5.211, 0.896, 5.91], [0.553, 3.6, 10.735], [10.368, 0.793, 0.213], [10.454, 10.755, 4.292], [10.597, 7.864, 4.803], [7.542, 0.826, 4.165], [3.006, 1.844, 4.221], [8.905, 9.481, 2.903], [0.535, 1.736, 5.809]]}}, "run_times": ["melt and quenches on learned NEPs in LAMMPS, and an anneal on PET-MAD-S 1.6, 6 runs (117 to 119 atoms): 3,265 to 6,068 s each on 4 vCPUs (AMD EPYC, Intel Xeon).", "r²SCAN+rVV10 relaxation in VASP, 6 runs (117 to 119 atoms): 298 to 1,849 s each on 16 vCPUs (AMD EPYC, Intel Xeon).", "r²SCAN response to a field in VASP, 4 runs (117 to 119 atoms): 763 to 2,461 s each on 16 vCPUs (AMD EPYC, Intel Xeon).", "r²SCAN response to a field in VASP (again, by damped steps, as the Born charges had missed their sum rule), 3 runs (117 to 119 atoms): 1,363 to 3,384 s each on 16 vCPUs (AMD EPYC, Intel Xeon).", "r²SCAN+rVV10 force constants in VASP, 4 runs (117 to 119 atoms): 525 to 1,214 s each on 16 vCPUs (AMD EPYC, Intel Xeon).", "r²SCAN+rVV10 elastic constants in VASP, 6 runs (117 to 119 atoms): 884 to 1,805 s each on 16 vCPUs (AMD EPYC, Intel Xeon).", "HSE06 levels in VASP, 4 runs (117 to 119 atoms): 138 to 283 s each on 16 vCPUs (AMD EPYC).", "r²SCAN optical spectrum in VASP, 4 runs (117 to 119 atoms): 431 to 720 s each on 16 vCPUs (AMD EPYC, Intel Xeon)."]}